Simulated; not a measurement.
{"material": "amorphous SiO₂/largely crystalline HfO₂ with an oxide layer of 75% Pb and 25% Cs", "family": "dipole layers between amorphous silica and largely crystalline hafnia", "design": {"dopant": "Cs", "codopant": "Pb", "share": 75}, "added_cations_1e14_per_cm2": {"Cs": 1.81, "Pb": 5.44}, "method": "Learned potentials made this structure. NEP89 quenched the two films, and PET-MAD relaxed them, and then, with every mass set to 25 u, melted the middle of the stack at 5000 K, held it at 3200 K for 4.5 ps, cooled it to 1400 K in 9 ps and then to 100 K, and relaxed it. r²SCAN at 500 eV (PAW, Γ point, dipole correction) then relaxed it for up to 12 steps, towards 0.12 eV/Å. Atoms tagged 0 stayed where the potentials put them, and those tagged 2 moved as one body. The undoped stacks' and crystalline oxides' values were calculated beforehand in the DFT code, with the same PAW files. A threshold shift is the vacuum step of a blank, which is the same stack with a layer of HfO₂, less this stack's.", "check_against_measurements": "This method missed its check: for six elements, differences between mean shifts were 0.32 V off, where 0.25 was allowed and predicting no change gives 0.44. That supports a large change's direction, and not its size. The other quantities are unchecked. No measured shift was compared for Cs. No measured shift was compared for Pb.", "limits": "There is no silicon channel, gate metal or fixed charge, and the layer was put at the interface by hand. The potentials have no explicit long-range electrostatics. PET-MAD's energies favour large dipoles more than r²SCAN's do, so it probably exaggerates differences between layers. The slab's free faces can set its gap. The melt's height is fixed by an assumed volume for each oxide, which the added thickness mostly repeats.", "note": "This is one small glass. Its step scatters from glass to glass by 0.6 to 1.2 V, depending on the layer, so only the mean of many is a prediction. A state's shares are as the DFT code divides it among the atoms, and another division would give other shares.", "zero_of_the_shifts": "The blank only adds HfO₂ to HfO₂, which should shift nothing, yet its vacuum step lies 0.26 ± 0.05 V from that of the stack with no layer, for an unknown cause. So the zero of these shifts is unsure by about that much, and those from the blank were mostly more negative than the measured ones.", "threshold_shift_of_all_cells_V": {"mean": -1.32, "standard_error": 0.08, "cells": 127, "mean_from_the_stack_with_no_layer": -1.052}, "r2SCAN": {"vacuum_step_hafnia_less_silica_eV": 1.368, "slab_gap_eV": 2.902, "highest_filled_state_shares": {"Si": 0.0, "O": 0.82, "Hf": 0.04, "Pb": 0.13, "Cs": 0.0}, "lowest_empty_state_shares": {"Si": 0.3, "O": 0.68, "Hf": 0.0, "Pb": 0.0, "Cs": 0.02}, "threshold_shift_V": -3.2, "largest_force_left_eV_per_angstrom": 0.059, "dopants": {"Cs": {"effective_coordination_number": 5.01, "oxygen_bond_angstrom": 3.066, "share_of_its_oxygens_on_Si": 0.92, "share_of_its_oxygens_on_Hf": 0.08}, "Pb": {"effective_coordination_number": 3.65, "oxygen_bond_angstrom": 2.359, "share_of_its_oxygens_on_Si": 0.29, "share_of_its_oxygens_on_Hf": 0.82}}, "Si_O_Si_bridges": 45, "oxygens_on_one_Si": 6, "O_O_bonds": 0}, "structure_from_the_learned_potentials": {"cell_angstrom": [10.5, 10.5, 30.0], "elements": "Si O O O O Si O Si O O O O O O O O Si O O O O Si Si O Si Si Si Si O O O O O O O O O Si O O O Si Si O O O Si O Si Si Si Si O O Si O O O O O O O Si Si O O Si Si O Si O O Hf O O O Hf O O Hf O Hf Hf Hf O O O Hf Hf Hf O O O O O O O O O O O Hf O Hf Hf O O O Hf Hf O Hf O Hf O O O O O Hf Hf O O O O O Hf O O O O Hf Hf O Hf O O O O O O O Hf Hf Pb Pb Cs Pb O Cs Pb Pb Pb O O O O O O", "tags": "111110011001101000000000011101110111111111001001100110110110101100000001212111111121211212121212122122221121111111212222212221112212211122221222111111111111111", "positions_angstrom": [[1.513, 9.51, 11.483], [6.768, 1.755, 12.955], [7.951, 9.882, 12.75], [1.854, 7.905, 11.387], [4.113, 0.261, 10.35], [8.188, 0.898, 6.883], [1.486, 5.811, 5.234], [4.094, 0.423, 11.977], [10.061, 6.646, 11.437], [5.612, 6.841, 7.23], [10.018, 4.666, 8.493], [8.346, 3.456, 10.202], [7.696, 5.68, 11.665], [2.063, 1.444, 7.854], [8.834, 9.205, 10.365], [3.98, 1.221, 5.905], [5.26, 0.381, 6.476], [0.76, 6.857, 7.549], [5.217, 0.581, 8.077], [10.128, 4.132, 5.987], [8.543, 2.496, 7.21], [6.962, 6.324, 8.029], [1.515, 7.2, 6.143], [6.756, 0.891, 6.071], [4.861, 9.972, 9.185], [1.142, 6.433, 11.285], [9.614, 2.461, 10.501], [6.679, 0.182, 13.372], [9.312, 0.175, 5.909], [4.244, 2.009, 12.307], [8.67, 7.161, 13.738], [1.556, 5.265, 12.39], [3.102, 7.544, 6.357], [0.086, 9.708, 12.216], [5.287, 10.115, 12.684], [2.66, 10.258, 12.364], [6.252, 9.397, 9.796], [0.486, 2.744, 15.484], [1.467, 10.306, 10.056], [10.398, 1.796, 9.217], [6.575, 5.38, 9.34], [5.61, 2.902, 12.768], [1.259, 4.335, 5.947], [4.125, 8.691, 8.492], [1.554, 5.774, 9.83], [7.865, 5.227, 7.164], [2.407, 1.551, 6.224], [9.588, 4.752, 13.195], [8.956, 6.165, 12.585], [0.943, 5.465, 8.37], [9.067, 4.085, 7.242], [7.737, 9.164, 9.19], [7.816, 10.216, 17.365], [0.387, 9.993, 7.773], [9.107, 10.116, 11.678], [6.696, 10.404, 14.925], [1.448, 0.438, 5.528], [9.087, 1.196, 11.336], [5.99, 3.718, 11.353], [7.754, 7.709, 8.462], [0.268, 3.267, 11.31], [8.077, 10.421, 8.228], [7.193, 4.556, 10.643], [0.462, 4.041, 12.735], [0.643, 8.482, 5.59], [5.111, 9.277, 6.152], [0.287, 9.986, 6.15], [4.492, 8.036, 7.035], [2.027, 2.975, 5.49], [0.948, 0.635, 8.774], [1.867, 4.512, 7.45], [0.825, 2.955, 13.862], [8.557, 9.714, 23.228], [3.499, 4.71, 19.032], [4.676, 9.708, 24.714], [8.918, 8.077, 19.106], [10.297, 0.954, 20.591], [3.576, 2.664, 21.123], [6.278, 0.88, 19.167], [2.239, 6.268, 19.618], [3.594, 6.215, 21.183], [4.989, 7.936, 20.581], [0.722, 0.953, 24.325], [2.322, 9.587, 19.062], [7.442, 0.966, 22.944], [0.856, 6.204, 21.081], [0.903, 9.74, 20.775], [5.973, 0.96, 24.338], [7.708, 6.41, 19.189], [3.314, 6.198, 23.233], [8.168, 6.0, 17.214], [1.867, 9.7, 24.752], [6.396, 8.05, 18.99], [4.676, 6.202, 24.715], [8.806, 6.294, 21.006], [1.868, 6.198, 24.752], [6.014, 2.929, 20.556], [7.121, 6.214, 24.766], [1.871, 2.699, 24.751], [6.08, 9.662, 20.906], [4.726, 4.458, 22.75], [0.724, 7.951, 24.329], [4.722, 0.956, 22.753], [0.723, 4.451, 24.328], [9.725, 0.587, 17.142], [0.942, 4.114, 16.174], [4.679, 2.71, 24.707], [1.168, 1.36, 15.997], [7.546, 2.647, 19.372], [10.265, 8.014, 20.646], [8.512, 4.428, 19.268], [4.771, 0.9, 20.615], [3.589, 9.656, 21.047], [10.108, 4.481, 20.586], [9.969, 0.965, 22.741], [6.873, 2.89, 17.441], [9.973, 7.959, 22.745], [4.726, 7.95, 22.756], [9.926, 9.714, 24.699], [5.973, 4.46, 24.34], [8.559, 6.214, 23.233], [8.877, 1.096, 19.102], [7.444, 7.962, 22.948], [7.122, 2.712, 24.76], [7.119, 9.712, 24.757], [8.842, 9.762, 21.06], [4.665, 4.409, 20.659], [3.526, 0.792, 19.047], [2.195, 0.951, 22.937], [9.928, 6.209, 24.706], [0.681, 0.462, 18.58], [8.557, 2.715, 23.229], [3.312, 9.702, 23.235], [10.022, 9.5, 16.017], [7.527, 9.707, 19.434], [9.431, 2.358, 15.965], [9.971, 4.462, 22.744], [2.2, 7.949, 22.944], [7.444, 4.467, 22.949], [2.196, 4.45, 22.938], [0.751, 2.742, 20.349], [9.93, 2.71, 24.701], [5.975, 7.958, 24.342], [3.312, 2.702, 23.23], [1.68, 9.705, 15.264], [5.744, 0.901, 16.896], [3.713, 5.352, 15.689], [7.966, 8.425, 15.653], [5.43, 3.789, 14.046], [3.69, 3.42, 9.6], [7.668, 4.072, 15.76], [10.495, 6.1, 16.978], [2.166, 2.709, 18.526], [8.828, 2.679, 21.127], [2.571, 9.331, 17.129], [3.578, 7.834, 19.179], [1.051, 7.824, 19.031], [0.688, 5.045, 18.843], [6.016, 5.941, 20.283]]}, "structure_after_r2SCAN": {"cell_angstrom": [10.5, 10.5, 30.0], "elements": "Si O O O O Si O Si O O O O O O O O Si O O O O Si Si O Si Si Si Si O O O O O O O O O Si O O O Si Si O O O Si O Si Si Si Si O O Si O O O O O O O Si Si O O Si Si O Si O O Hf O O O Hf O O Hf O Hf Hf Hf O O O Hf Hf Hf O O O O O O O O O O O Hf O Hf Hf O O O Hf Hf O Hf O Hf O O O O O Hf Hf O O O O O Hf O O O O Hf Hf O Hf O O O O O O O Hf Hf Pb Pb Cs Pb O Cs Pb Pb Pb O O O O O O", "tags": "111110011001101000000000011101110111111111001001100110110110101100000001212111111121211212121212122122221121111111212222212221112212211122221222111111111111111", "positions_angstrom": [[1.512, 9.528, 11.483], [6.744, 1.729, 13.06], [7.962, 9.91, 12.764], [1.855, 7.93, 11.349], [4.124, 0.26, 10.349], [8.188, 0.898, 6.883], [1.486, 5.811, 5.234], [4.115, 0.414, 11.983], [10.049, 6.659, 11.373], [5.612, 6.841, 7.23], [10.018, 4.666, 8.493], [8.375, 3.464, 10.168], [7.694, 5.683, 11.633], [2.063, 1.444, 7.854], [8.836, 9.224, 10.369], [3.98, 1.221, 5.905], [5.26, 0.381, 6.476], [0.76, 6.857, 7.549], [5.217, 0.581, 8.077], [10.128, 4.132, 5.987], [8.543, 2.496, 7.21], [6.962, 6.324, 8.029], [1.515, 7.2, 6.143], [6.756, 0.891, 6.071], [4.861, 9.972, 9.185], [1.131, 6.467, 11.256], [9.635, 2.474, 10.502], [6.668, 0.141, 13.431], [9.312, 0.175, 5.909], [4.262, 1.995, 12.31], [8.665, 7.217, 13.678], [1.572, 5.311, 12.341], [3.102, 7.544, 6.357], [0.09, 9.722, 12.215], [5.301, 10.09, 12.673], [2.671, 10.263, 12.34], [6.254, 9.392, 9.781], [0.684, 3.045, 15.499], [1.472, 10.316, 10.047], [10.402, 1.804, 9.199], [6.579, 5.364, 9.325], [5.624, 2.895, 12.792], [1.259, 4.335, 5.947], [4.125, 8.691, 8.492], [1.571, 5.801, 9.805], [7.865, 5.227, 7.164], [2.407, 1.551, 6.224], [9.601, 4.776, 13.128], [8.952, 6.193, 12.552], [0.943, 5.465, 8.37], [9.067, 4.085, 7.242], [7.743, 9.164, 9.2], [8.137, 10.492, 17.34], [0.387, 9.993, 7.773], [9.11, 10.134, 11.692], [6.669, 10.284, 14.964], [1.448, 0.438, 5.528], [9.095, 1.209, 11.323], [6.038, 3.646, 11.334], [7.754, 7.709, 8.462], [0.304, 3.272, 11.294], [8.077, 10.421, 8.228], [7.203, 4.539, 10.638], [0.494, 4.089, 12.71], [0.643, 8.482, 5.59], [5.111, 9.277, 6.152], [0.287, 9.986, 6.15], [4.492, 8.036, 7.035], [2.027, 2.975, 5.49], [0.948, 0.635, 8.774], [1.867, 4.512, 7.45], [0.915, 3.041, 13.842], [8.903, 9.972, 23.248], [3.84, 4.97, 19.05], [5.022, 9.965, 24.734], [9.261, 8.318, 19.104], [10.629, 1.212, 20.627], [3.914, 2.922, 21.129], [6.623, 1.133, 19.186], [2.584, 6.528, 19.631], [3.934, 6.475, 21.194], [5.329, 8.19, 20.601], [1.068, 1.21, 24.344], [2.68, 9.852, 19.136], [7.788, 1.223, 22.964], [1.2, 6.457, 21.092], [1.251, 9.998, 20.823], [6.32, 1.218, 24.358], [8.04, 6.653, 19.24], [3.66, 6.456, 23.253], [8.472, 6.239, 17.239], [2.213, 9.958, 24.772], [6.734, 8.302, 19.001], [5.022, 6.46, 24.735], [9.148, 6.557, 21.022], [2.215, 6.455, 24.772], [6.352, 3.179, 20.587], [7.468, 6.472, 24.786], [2.218, 2.957, 24.771], [6.434, 9.916, 20.921], [5.072, 4.715, 22.77], [1.071, 8.208, 24.349], [5.069, 1.213, 22.772], [1.07, 4.708, 24.348], [10.079, 0.875, 17.194], [1.121, 4.493, 16.004], [5.026, 2.967, 24.727], [1.421, 1.725, 16.103], [7.888, 2.91, 19.416], [10.605, 8.276, 20.668], [8.864, 4.686, 19.293], [5.124, 1.175, 20.646], [3.939, 9.914, 21.045], [10.459, 4.738, 20.61], [10.315, 1.222, 22.761], [7.154, 3.211, 17.515], [10.32, 8.217, 22.765], [5.073, 8.208, 22.776], [10.273, 9.972, 24.719], [6.319, 4.718, 24.36], [8.906, 6.471, 23.253], [9.21, 1.356, 19.109], [7.791, 8.22, 22.968], [7.468, 2.969, 24.78], [7.465, 9.969, 24.777], [9.187, 10.021, 21.06], [4.999, 4.663, 20.689], [3.885, 1.074, 19.069], [2.542, 1.208, 22.956], [10.274, 6.466, 24.726], [1.025, 0.718, 18.633], [8.904, 2.972, 23.249], [3.658, 9.959, 23.255], [10.407, 9.815, 16.048], [7.863, 9.951, 19.454], [9.653, 2.647, 16.023], [10.317, 4.72, 22.764], [2.546, 8.207, 22.963], [7.79, 4.725, 22.969], [2.542, 4.708, 22.958], [1.096, 3.002, 20.384], [10.276, 2.968, 24.721], [6.321, 8.215, 24.362], [3.658, 2.96, 23.25], [2.061, 10.073, 15.352], [6.048, 1.182, 16.963], [4.057, 5.542, 15.811], [8.316, 8.686, 15.748], [5.398, 3.865, 13.987], [3.607, 3.445, 9.772], [7.946, 4.39, 15.86], [10.807, 6.438, 17.034], [2.505, 2.952, 18.573], [9.17, 2.926, 21.139], [2.951, 9.677, 17.183], [3.927, 8.09, 19.191], [1.399, 8.1, 19.055], [1.022, 5.311, 18.836], [6.357, 6.19, 20.306]]}, "run_times": ["melt and quench of 2 cells with the learned potential PET-MAD, 64 runs (159 atoms): 3,173 to 6,071 s each on 4 vCPUs (AMD EPYC).", "r²SCAN relaxation, 127 runs (159 atoms): 117 to 1,198 s each on 16 vCPUs (AMD EPYC, Intel Xeon).", "HSE06 single point, 4 runs (159 atoms): 474 to 796 s each on 16 vCPUs (AMD EPYC, Intel Xeon)."]}